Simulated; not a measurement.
{"material": "amorphous SiO₂/largely crystalline HfO₂ with an oxide layer of 75% Ti and 25% Mg", "family": "dipole layers between amorphous silica and largely crystalline hafnia", "design": {"dopant": "Mg", "codopant": "Ti", "share": 75}, "added_cations_1e14_per_cm2": {"Mg": 1.81, "Ti": 5.44}, "method": "Learned potentials made this structure. NEP89 quenched the two films, and PET-MAD relaxed them, and then, with every mass set to 25 u, melted the middle of the stack at 5000 K, held it at 3200 K for 4.5 ps, cooled it to 1400 K in 9 ps and then to 100 K, and relaxed it. r²SCAN at 500 eV (PAW, Γ point, dipole correction) then relaxed it for up to 12 steps, towards 0.12 eV/Å. Atoms tagged 0 stayed where the potentials put them, and those tagged 2 moved as one body. The undoped stacks' and crystalline oxides' values were calculated beforehand in the DFT code, with the same PAW files. A threshold shift is the vacuum step of a blank, which is the same stack with a layer of HfO₂, less this stack's.", "check_against_measurements": "This method missed its check: for six elements, differences between mean shifts were 0.32 V off, where 0.25 was allowed and predicting no change gives 0.44. That supports a large change's direction, and not its size. The other quantities are unchecked. Measured with Ti alone, in other stacks: about +0.25 V for 1 nm of its oxide (Maeng et al., Applied Physics Letters 96, 082905, 2010).", "limits": "There is no silicon channel, gate metal or fixed charge, and the layer was put at the interface by hand. The potentials have no explicit long-range electrostatics. PET-MAD's energies favour large dipoles more than r²SCAN's do, so it probably exaggerates differences between layers. The slab's free faces can set its gap. The melt's height is fixed by an assumed volume for each oxide, which the added thickness mostly repeats.", "note": "This is one small glass. Its step scatters from glass to glass by 0.6 to 1.2 V, depending on the layer, so only the mean of many is a prediction. A state's shares are as the DFT code divides it among the atoms, and another division would give other shares.", "zero_of_the_shifts": "The blank only adds HfO₂ to HfO₂, which should shift nothing, yet its vacuum step lies 0.26 ± 0.05 V from that of the stack with no layer, for an unknown cause. So the zero of these shifts is unsure by about that much, and those from the blank were mostly more negative than the measured ones. This layer's mean shift is negative from the blank and positive from the stack with no layer, so the calculation doesn't show which way it moves a threshold.", "threshold_shift_of_all_cells_V": {"mean": -0.209, "standard_error": 0.064, "cells": 125, "mean_from_the_stack_with_no_layer": 0.057}, "r2SCAN": {"vacuum_step_hafnia_less_silica_eV": -3.088, "slab_gap_eV": 2.268, "highest_filled_state_shares": {"O": 0.94, "Si": 0.04, "Hf": 0.0, "Mg": 0.01, "Ti": 0.02}, "lowest_empty_state_shares": {"O": 0.21, "Si": 0.0, "Hf": 0.04, "Mg": 0.0, "Ti": 0.75}, "threshold_shift_V": 1.23, "largest_force_left_eV_per_angstrom": 0.069, "dopants": {"Mg": {"effective_coordination_number": 4.22, "oxygen_bond_angstrom": 2.008, "share_of_its_oxygens_on_Si": 0.71, "share_of_its_oxygens_on_Hf": 0.14}, "Ti": {"effective_coordination_number": 4.16, "oxygen_bond_angstrom": 1.843, "share_of_its_oxygens_on_Si": 0.43, "share_of_its_oxygens_on_Hf": 0.48}}, "Si_O_Si_bridges": 39, "oxygens_on_one_Si": 18, "O_O_bonds": 0}, "structure_from_the_learned_potentials": {"cell_angstrom": [10.5, 10.5, 29.0], "elements": "O O Si O Si O O O O O Si Si O O O O O O O Si O O Si O O O O O Si O O O O Si O Si O Si O O Si O O O Si O O O Si O Si Si Si Si Si O O O O O O O O O Si Si Si Si O Si O Si Hf O O O Hf Hf O O O O O O Hf Hf O O O O O O O O O O O O O O O Hf Hf O O Hf Hf O O Hf Hf O O O Hf O O Hf Hf Hf O Hf O O O O O Hf O O Hf Hf O Hf O O O O Hf Hf O O Hf Hf O Mg O O Ti O Ti Ti O O O O Ti Ti O O Mg Ti O O O O", "tags": "0001001101111000001110110011010100000101011001001011111111001111100000001122122121212221211112212222221121111222212211221121211222112111121211121111111111111111111111", "positions_angstrom": [[3.497, 2.172, 6.374], [4.709, 10.22, 8.7], [0.591, 2.062, 8.735], [7.382, 2.542, 9.191], [2.102, 1.363, 6.384], [1.678, 7.81, 5.276], [0.845, 2.148, 10.304], [1.84, 1.008, 12.996], [9.574, 1.588, 8.392], [8.515, 0.635, 10.705], [7.057, 3.98, 9.762], [1.176, 3.364, 11.347], [5.912, 4.014, 10.96], [1.025, 2.388, 5.718], [9.637, 4.157, 6.466], [4.038, 8.484, 5.928], [7.383, 0.137, 8.343], [5.687, 0.768, 6.534], [5.111, 8.355, 10.49], [5.331, 5.432, 11.649], [0.613, 4.783, 10.788], [10.448, 8.305, 9.009], [4.686, 0.998, 9.748], [8.353, 4.433, 10.567], [1.365, 6.654, 7.656], [8.922, 6.267, 8.087], [9.466, 6.913, 10.802], [2.394, 7.875, 9.923], [2.509, 8.99, 6.034], [0.164, 6.845, 15.746], [2.26, 10.498, 5.508], [3.501, 0.998, 10.848], [4.19, 7.248, 8.304], [8.236, 1.189, 9.211], [9.948, 6.637, 5.741], [6.011, 10.142, 7.675], [7.526, 5.428, 6.047], [3.947, 7.394, 9.891], [5.747, 3.474, 6.448], [7.095, 9.247, 11.901], [4.978, 2.168, 6.988], [8.618, 5.498, 16.152], [0.163, 3.088, 12.643], [4.911, 2.234, 8.631], [9.001, 5.64, 6.595], [7.639, 8.035, 9.592], [5.216, 6.1, 6.408], [1.629, 1.094, 7.932], [1.647, 7.588, 16.146], [0.963, 3.523, 8.095], [6.653, 8.033, 10.908], [9.121, 7.376, 9.297], [7.209, 0.346, 11.647], [3.409, 0.978, 12.522], [9.185, 6.926, 16.596], [4.121, 6.014, 10.73], [9.457, 2.904, 14.943], [4.204, 2.147, 13.318], [6.573, 4.87, 8.501], [2.074, 9.091, 7.586], [5.457, 8.646, 15.587], [5.972, 0.906, 10.75], [7.182, 1.295, 12.962], [2.667, 3.558, 11.754], [6.493, 8.379, 16.778], [6.244, 4.941, 6.894], [4.938, 7.596, 6.936], [1.471, 7.997, 8.582], [6.199, 8.6, 7.208], [1.042, 6.544, 6.057], [1.518, 5.007, 5.773], [0.704, 3.779, 6.493], [10.058, 7.673, 19.974], [1.318, 0.866, 20.15], [6.358, 6.563, 21.909], [9.858, 4.04, 21.719], [6.528, 3.625, 19.542], [8.107, 5.448, 22.201], [8.103, 9.327, 23.655], [8.35, 0.428, 19.998], [6.358, 4.039, 21.717], [6.026, 4.332, 17.735], [2.857, 6.562, 21.911], [7.844, 0.797, 16.209], [4.607, 5.449, 22.201], [1.106, 0.2, 22.187], [8.11, 6.888, 23.721], [1.684, 4.307, 14.787], [9.856, 1.32, 21.901], [4.435, 10.463, 20.114], [5.168, 5.291, 19.92], [9.667, 6.782, 18.154], [4.658, 2.546, 19.672], [4.605, 9.328, 23.659], [4.607, 6.887, 23.724], [0.701, 3.272, 19.563], [6.354, 9.291, 21.706], [4.605, 4.074, 23.67], [9.857, 6.566, 21.899], [4.605, 1.632, 23.716], [9.857, 9.294, 21.704], [6.358, 8.038, 23.292], [4.184, 5.749, 18.028], [4.358, 7.502, 19.46], [2.857, 9.289, 21.705], [10.154, 4.763, 14.96], [9.946, 4.718, 18.853], [8.627, 3.185, 19.211], [2.973, 10.401, 15.518], [1.106, 5.448, 22.2], [9.857, 8.036, 23.286], [1.108, 4.074, 23.672], [1.106, 1.632, 23.718], [9.603, 0.624, 13.97], [2.857, 8.037, 23.292], [2.856, 1.315, 21.9], [2.597, 6.81, 17.239], [3.085, 8.961, 19.629], [9.857, 2.782, 23.299], [6.356, 2.781, 23.298], [6.428, 9.679, 17.846], [9.968, 1.597, 19.678], [8.105, 4.074, 23.674], [1.304, 1.866, 15.757], [2.855, 4.038, 21.716], [6.735, 3.094, 14.78], [4.965, 4.884, 13.1], [4.605, 0.199, 22.185], [1.102, 6.887, 23.721], [6.356, 1.315, 21.903], [4.742, 0.932, 18.311], [2.605, 2.686, 19.888], [8.106, 1.632, 23.72], [1.599, 0.272, 16.988], [1.119, 8.692, 19.565], [3.294, 9.941, 17.934], [6.682, 1.697, 18.484], [1.105, 9.327, 23.658], [2.171, 3.559, 16.639], [8.107, 0.202, 22.186], [4.845, 1.933, 16.535], [4.001, 10.007, 13.028], [6.481, 7.12, 19.753], [2.857, 2.781, 23.295], [4.015, 4.535, 16.13], [3.238, 4.023, 13.482], [0.398, 4.343, 17.119], [0.607, 5.855, 20.067], [9.587, 5.313, 11.548], [0.974, 8.938, 16.72], [7.887, 0.427, 18.004], [3.84, 9.191, 14.657], [9.466, 5.546, 13.337], [8.109, 8.153, 19.829], [2.902, 4.341, 18.566], [6.107, 7.052, 17.698], [5.576, 3.467, 16.135], [8.164, 1.636, 14.649], [9.966, 0.714, 17.912], [6.545, 6.557, 11.615], [5.904, 2.949, 12.923], [0.473, 1.762, 13.926], [8.109, 8.149, 16.416], [2.571, 7.827, 14.829], [7.847, 5.479, 19.999], [2.654, 1.861, 18.01]]}, "structure_after_r2SCAN": {"cell_angstrom": [10.5, 10.5, 29.0], "elements": "O O Si O Si O O O O O Si Si O O O O O O O Si O O Si O O O O O Si O O O O Si O Si O Si O O Si O O O Si O O O Si O Si Si Si Si Si O O O O O O O O O Si Si Si Si O Si O Si Hf O O O Hf Hf O O O O O O Hf Hf O O O O O O O O O O O O O O O Hf Hf O O Hf Hf O O Hf Hf O O O Hf O O Hf Hf Hf O Hf O O O O O Hf O O Hf Hf O Hf O O O O Hf Hf O O Hf Hf O Mg O O Ti O Ti Ti O O O O Ti Ti O O Mg Ti O O O O", "tags": "0001001101111000001110110011010100000101011001001011111111001111100000001122122121212221211112212222221121111222212211221121211222112111121211121111111111111111111111", "positions_angstrom": [[3.497, 2.172, 6.374], [4.709, 10.22, 8.7], [0.591, 2.062, 8.735], [7.382, 2.534, 9.209], [2.102, 1.363, 6.384], [1.678, 7.81, 5.276], [0.825, 2.127, 10.312], [1.931, 0.839, 12.941], [9.574, 1.588, 8.392], [8.531, 0.594, 10.684], [7.079, 3.984, 9.746], [1.234, 3.334, 11.329], [5.927, 3.998, 10.929], [1.025, 2.388, 5.718], [9.637, 4.157, 6.466], [4.038, 8.484, 5.928], [7.383, 0.137, 8.343], [5.687, 0.768, 6.534], [5.108, 8.344, 10.479], [5.346, 5.406, 11.628], [0.646, 4.752, 10.795], [10.448, 8.305, 9.009], [4.7, 0.992, 9.728], [8.373, 4.433, 10.56], [1.365, 6.654, 7.656], [8.922, 6.267, 8.087], [9.477, 6.936, 10.793], [2.39, 7.858, 9.926], [2.509, 8.99, 6.034], [0.366, 6.639, 15.611], [2.26, 10.498, 5.508], [3.508, 0.948, 10.809], [4.19, 7.248, 8.304], [8.236, 1.189, 9.211], [9.948, 6.637, 5.741], [6.011, 10.142, 7.675], [7.526, 5.428, 6.047], [3.942, 7.38, 9.885], [5.747, 3.474, 6.448], [7.109, 9.195, 11.892], [4.978, 2.168, 6.988], [8.831, 5.27, 16.082], [0.312, 3.036, 12.706], [4.911, 2.234, 8.631], [9.001, 5.64, 6.595], [7.631, 8.015, 9.574], [5.216, 6.1, 6.408], [1.629, 1.094, 7.932], [1.832, 7.403, 16.016], [0.963, 3.523, 8.095], [6.644, 8.004, 10.88], [9.122, 7.383, 9.278], [7.225, 0.283, 11.605], [3.496, 0.858, 12.466], [9.381, 6.723, 16.447], [4.129, 6.003, 10.735], [9.568, 2.727, 14.921], [4.278, 2.047, 13.253], [6.573, 4.87, 8.501], [2.074, 9.091, 7.586], [5.655, 8.465, 15.405], [5.978, 0.888, 10.752], [7.23, 1.222, 12.921], [2.746, 3.502, 11.656], [6.675, 8.172, 16.605], [6.244, 4.941, 6.894], [4.938, 7.596, 6.936], [1.471, 7.997, 8.582], [6.199, 8.6, 7.208], [1.042, 6.544, 6.057], [1.518, 5.007, 5.773], [0.704, 3.779, 6.493], [10.242, 7.492, 19.809], [1.478, 0.669, 19.996], [6.538, 6.386, 21.742], [10.038, 3.863, 21.553], [6.694, 3.421, 19.389], [8.288, 5.271, 22.035], [8.284, 9.15, 23.488], [8.51, 0.263, 19.869], [6.538, 3.862, 21.551], [6.204, 4.16, 17.612], [3.038, 6.386, 21.744], [7.944, 0.619, 16.087], [4.787, 5.272, 22.034], [1.286, 0.023, 22.02], [8.291, 6.711, 23.555], [1.868, 4.139, 14.709], [10.037, 1.143, 21.734], [4.595, 10.293, 19.954], [5.34, 5.104, 19.778], [9.874, 6.613, 18.005], [4.837, 2.361, 19.523], [4.785, 9.151, 23.492], [4.788, 6.71, 23.558], [0.876, 3.086, 19.426], [6.535, 9.114, 21.539], [4.786, 3.897, 23.504], [10.038, 6.389, 21.733], [4.785, 1.455, 23.549], [10.038, 9.117, 21.537], [6.538, 7.861, 23.125], [4.349, 5.571, 17.901], [4.576, 7.339, 19.348], [3.038, 9.112, 21.538], [10.338, 4.556, 14.81], [10.128, 4.529, 18.689], [8.799, 2.999, 19.045], [3.161, 10.226, 15.386], [1.286, 5.271, 22.033], [10.038, 7.859, 23.12], [1.288, 3.897, 23.505], [1.287, 1.455, 23.551], [9.671, 0.488, 13.843], [3.038, 7.86, 23.126], [3.036, 1.138, 21.733], [2.772, 6.663, 17.14], [3.276, 8.771, 19.465], [10.037, 2.605, 23.133], [6.537, 2.604, 23.131], [6.608, 9.458, 17.683], [10.132, 1.415, 19.521], [8.286, 3.897, 23.507], [1.44, 1.668, 15.651], [3.036, 3.862, 21.55], [6.869, 3.016, 14.664], [5.029, 4.819, 13.078], [4.786, 0.022, 22.019], [1.282, 6.71, 23.555], [6.537, 1.138, 21.737], [4.924, 0.749, 18.148], [2.78, 2.495, 19.738], [8.287, 1.455, 23.553], [1.799, 0.066, 16.842], [1.31, 8.508, 19.43], [3.502, 9.73, 17.771], [6.851, 1.495, 18.348], [1.286, 9.15, 23.491], [2.37, 3.361, 16.516], [8.287, 0.025, 22.02], [4.955, 1.824, 16.411], [4.134, 9.886, 12.909], [6.677, 6.929, 19.579], [3.037, 2.604, 23.129], [4.174, 4.435, 16.032], [3.337, 3.904, 13.379], [0.608, 4.134, 16.993], [0.789, 5.672, 19.916], [9.621, 5.337, 11.509], [1.138, 8.754, 16.568], [8.056, 0.212, 17.864], [4.022, 9.015, 14.51], [9.56, 5.484, 13.309], [8.292, 7.981, 19.653], [3.081, 4.139, 18.425], [6.274, 6.853, 17.523], [5.719, 3.352, 16.008], [8.264, 1.503, 14.554], [10.088, 0.489, 17.779], [6.552, 6.536, 11.604], [5.978, 2.879, 12.824], [0.578, 1.586, 13.867], [8.293, 7.938, 16.254], [2.762, 7.65, 14.702], [8.033, 5.299, 19.851], [2.815, 1.645, 17.886]]}, "run_times": ["melt and quench of 2 cells with the learned potential PET-MAD, 64 runs (166 atoms): 2,293 to 5,733 s each on 4 vCPUs (AMD EPYC, Intel Xeon).", "r²SCAN relaxation, 127 runs (166 atoms): 90 to 1,188 s each on 16 vCPUs (AMD EPYC, Intel Xeon).", "HSE06 single point, 4 runs (166 atoms): 429 to 590 s each on 16 vCPUs (AMD EPYC)."]}